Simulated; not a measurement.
{"property": "migration barrier of a dopant or an impurity", "host": "GaN", "host_structure": "wurtzite", "guest": "Cl", "defect": "interstitial Cl", "charge": -1, "unpaired_electrons": 0, "choice_of_charge": "A rough first look in r²SCAN tried the charges +1 and −1. This one was taken as the lowest of those over part of the gap. It needn't be the stable one at a given Fermi level.", "definition": "The highest point of the lowest path that was found on which the guest can travel without end in at least one direction, counted from the defect's lowest form (a form is a relaxed local minimum), at a fixed charge and spin. As for diffusion in equilibrium, the path needn't pass through that form, though a guest that starts there has to get out of it first. The guest may take a host atom's site while that atom stays beside it (within 3.3 Å for the lowest form, unless the path has a lower one, and about 4.7 Å on the way, or 0.3 Å more in the larger cell). It leaves out the energy to form the defect, and any trapping at others.", "method": "Plane-wave PAW DFT in our DFT code, on the host's r²SCAN lattice, with the supercell fixed and all atoms free. Forms were relaxed from many starts and joined by climbing-image elastic bands, in r²SCAN at 420 eV, in 96 sites with one mean-value k-point. The search then went on from its low forms and hops in 300 sites with one mean-value k-point. In all it took 74 relaxations and 74 bands in r²SCAN. r²SCAN's barrier is from single points on the deciding structures, at 520 eV with 2×2×2 k-points. HSE06's adds to each of those the change from r²SCAN to HSE06 in the 96-site cell, where both relaxed the forms and the bands. HSE06 had no search of its own. The barrier has no spin polarisation. Single points at 420 eV, with the searches' k-points, then tested the lowest form and the highest saddle against r²SCAN's triplet and, if that lay under 2.5 eV above, against a start with opposite spins. Warnings about magnetism can come from those. A charged cell has a uniform background, and no correction, which would nearly cancel in a barrier. There is no zero-point, thermal, spin–orbit or added dispersion term.", "known_errors": "Against measured barriers of interstitials, r²SCAN missed 13 in covalent semiconductors, mostly silicon, by 0.11 eV on average (at worst 0.75 too low); 5 of H, Li and He in TiO₂, SnO₂ and In₂O₃ by 0.42 eV on average (at worst 1.15 too low); and 10 loosely measured ones, most in nitrides, by 0.43 eV on average (at worst 1.15 too low). HSE06 did about as well. None was of a halogen or in HfO₂, ZrO₂ or Al₂O₃, and a measured barrier can include trapping or be along a harder direction. The search can miss a lower form or path. A second one, with other random starts and twice the effort, moved 3 of 97 barriers by over 0.1 eV. VASP, on the same structures, came within 0.02 eV of 18 r²SCAN barriers of closed-shell defects in hosts with a gap, on average, and 0.11 at worst.", "migration_barrier_eV": {"r2SCAN": 1.16, "HSE06": 1.11}, "r2SCAN_barrier_is_for_travel": "within the (0 0 1) plane", "directions": {"about": "These are r²SCAN's as relaxed, and those by extent count from form A. Directions and planes are in the conventional cell, and stand for their equivalents, which together may span more dimensions than one path does. All but the lowest had a lighter search, and so are upper bounds.", "r2SCAN_barriers_by_extent_of_travel_eV": {"within the (0 0 1) plane": 1.16, "in all three dimensions": 1.52}}, "path": {"about": "Structures and energies here are r²SCAN's as relaxed, before the final single points, and energies count from form A. A letter stands for all of a form's copies by symmetry, and a hop may be taken either way. Up to five of the lowest forms are listed, with those on the path. Other atoms than those named may lie well off their sites.", "forms": {"A": {"r2SCAN_energy_eV": 0.0, "is": "Cl 0.9 Å from a site of N, with a displaced N atom 2.3 Å from it. Nearest to the guest are 1 Ga at 2.06 Å and 1 N at 2.27 Å."}, "B": {"r2SCAN_energy_eV": 0.03, "is": "Cl between the sites. Nearest to the guest are 1 Ga at 2.09 Å, 1 N at 2.37 Å, 2 Ga at 2.44 Å and 2 N at 2.61 Å."}, "C": {"r2SCAN_energy_eV": 0.42, "is": "Cl 0.8 Å from a site of N, with a displaced N atom 2.4 Å from it. Nearest to the guest are 1 Ga at 2.05 Å, 1 N at 2.35 Å and 2 Ga at 2.46 to 2.47 Å."}, "D": {"r2SCAN_energy_eV": 0.79, "is": "Cl 0.6 Å from a site of N, with a displaced N atom 2.5 Å from it. Nearest to the guest are 2 Ga at 2.17 to 2.20 Å, 1 N at 2.49 Å and 2 Ga at 2.69 Å."}, "E": {"r2SCAN_energy_eV": 1.23, "is": "Cl 0.6 Å from a site of N, with a displaced N atom 2.5 Å from it. Nearest to the guest are 2 Ga at 2.14 to 2.26 Å, 1 N at 2.45 Å and 2 Ga at 2.52 to 2.61 Å."}}, "hops": [{"hop": 1, "between": ["B", "A"], "largest_moves": "Cl by 0.8 Å", "r2SCAN_energies_along_it_eV": [0.03, 0.04, 0.03, 0.01, 0.0]}, {"hop": 2, "between": ["B", "B"], "largest_moves": "Cl by 1.7 Å, N by 1.2 Å and N by 1.2 Å", "r2SCAN_energies_along_it_eV": [0.03, 0.27, 1.01, 1.16, 1.01, 0.27, 0.03], "is_the_highest": true}], "a_sequence_of_hops_that_repeats": [1, 2, 1], "at_the_highest_saddle": "Nearest to the guest are 3 Ga at 2.21 to 2.32 Å, 4 N at 2.49 to 2.68 Å and 1 Ga at 2.62 Å."}, "r2SCAN_as_relaxed_by_sites_in_the_supercell_eV": {"96": 1.05, "300": 1.16, "96, for the larger cell's form and saddle": 1.06}, "structures": {"about": "The cells are the host's r²SCAN ones. The atoms are those within 4.5 Å of the guest, in Å from it, as r²SCAN relaxed them. The saddle needn't lie beside the lowest form.", "space_group": "P6_3mc (186)", "conventional_cell_ang": [[3.183, 0.0, 0.0], [-1.591, 2.757, 0.0], [0.0, 0.0, 5.183]], "supercell_ang": [[0.0, 0.0, 15.55], [15.915, 0.0, 0.0], [-7.957, 13.783, 0.0]], "lowest_form": ["Cl 0.00 0.00 0.00", "Ga 0.00 0.00 -2.06", "N 0.00 0.00 2.27", "Ga -1.61 0.93 1.82", "Ga 0.00 -1.86 1.82", "Ga 1.61 0.93 1.82", "N 0.00 -1.98 -1.92", "N -1.72 0.99 -1.92", "N 1.72 0.99 -1.92", "N -3.14 0.02 0.95", "N -1.55 -2.73 0.95", "N -1.59 2.71 0.95", "N 1.55 -2.73 0.95", "N 3.15 0.02 0.95", "N 1.59 2.71 0.95", "Ga -1.55 -2.72 -1.02", "Ga -3.13 0.02 -1.02", "Ga 1.55 -2.72 -1.02", "Ga 3.13 0.02 -1.02", "Ga -1.58 2.70 -1.02", "Ga 1.59 2.70 -1.02", "Ga -3.15 -1.82 1.59", "Ga 0.00 3.64 1.59", "Ga 3.15 -1.82 1.59", "N -3.16 -1.83 -1.66", "N 3.17 -1.83 -1.66", "N 0.00 3.66 -1.66", "Ga 0.00 0.00 4.15", "N 0.00 0.00 -4.23", "N 0.00 -2.05 3.77", "N -1.77 1.02 3.77", "N 1.77 1.02 3.77", "Ga -1.73 1.00 -3.82", "Ga 0.00 -2.00 -3.82", "Ga 1.73 1.00 -3.82"], "highest_saddle": ["Cl 0.00 0.00 0.00", "Ga -1.54 0.36 -1.54", "Ga 1.54 0.36 -1.54", "Ga 0.00 1.33 1.89", "N -1.68 0.34 1.80", "N 1.68 0.34 1.80", "N 0.00 1.45 -2.07", "Ga 0.00 -2.42 -0.99", "N 0.00 -2.49 1.00", "Ga 1.59 -1.54 1.73", "Ga -1.59 -1.54 1.73", "N 1.61 -1.56 -1.78", "N -1.61 -1.56 -1.78", "N 0.00 3.07 0.95", "Ga 0.00 3.10 -1.03", "N -3.19 1.27 -1.68", "N 3.19 1.27 -1.68", "Ga 3.25 1.29 1.72", "Ga -3.26 1.29 1.72", "N 0.00 1.35 3.82", "N 3.17 -2.42 0.96", "N -3.17 -2.42 0.96", "Ga -3.17 -2.41 -1.00", "Ga 3.17 -2.41 -1.00", "Ga 0.00 1.34 -3.93", "N -1.59 -1.63 3.68", "N 1.59 -1.63 3.68", "Ga 1.60 -1.56 -3.71", "Ga -1.60 -1.56 -3.71", "Ga 1.65 0.33 4.03", "Ga -1.65 0.33 4.03"]}, "warnings_in_any_run_including_those_set_aside": {"cutoff_below_recommended": "The cutoff of 420 eV is below the recommended 500 eV.", "neb_end_point": "The first end point is at least 0.022 eV higher than another geometry on the same side of the energy maximum, so the barrier from this end point is underestimated.", "lost_moment": "An atom or the cell lost its initial magnetic moment."}, "run_times": ["a first look at one charge, with several r²SCAN relaxations side by side, in our DFT code (97 atoms): 221 s on 16 vCPUs (AMD EPYC).", "a stretch of the search, which is many r²SCAN relaxations and elastic bands, in our DFT code, 4 runs (97 to 301 atoms): 1,060 to 6,538 s each on 16 vCPUs (AMD EPYC).", "r²SCAN single point, in our DFT code, 2 runs (97 atoms): 28 to 38 s each on 16 vCPUs (AMD EPYC).", "r²SCAN single point, at the higher cutoff and on the finer mesh, in our DFT code, 3 runs (301 atoms): 477 to 551 s each on 16 vCPUs (AMD EPYC).", "relaxations in r²SCAN and then in HSE06, in our DFT code, 2 runs (97 atoms): 85 to 102 s each on 16 vCPUs (AMD EPYC).", "elastic bands in r²SCAN and then in HSE06, with their ends' relaxations, in our DFT code (97 atoms): 966 s on 16 vCPUs (Intel Xeon).", "HSE06 single point, in our DFT code (97 atoms): 81 s on 16 vCPUs (AMD EPYC).", "r²SCAN single points that test a closed shell against spin-polarised states, in our DFT code (301 atoms): 988 s on 16 vCPUs (AMD EPYC).", "r²SCAN and HSE06 single points that test a closed shell against spin-polarised states, in our DFT code, 2 runs (97 atoms): 255 to 316 s each on 16 vCPUs (AMD EPYC)."]}